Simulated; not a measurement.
{"formula": "RbPbIBr2", "space_group": "P4/mbm", "property": "effective masses", "method": {"name": "r²SCAN+rVV10 without spin–orbit coupling or phonons, as the bare bands' conductivity masses, averaged over each edge's carriers at 300 K", "program": "The DFT code and BoltzTraP2 26.3.1"}, "notes": ["A carrier's mass is the harmonic mean over directions.", "The distance to the next band is the least at one k-point, among the states within 0.1 eV of the edge.", "Spin–orbit coupling on its heavy atoms can change the masses markedly.", "The remaining notes are on the crystal's structure and ground state.", "Without spin–orbit coupling, the gap in r²SCAN+rVV10 of a compound of Pb, Bi or Po can be far wider than the real one, as it is in PbTe and Bi₂Te₃.", "With spin–orbit coupling a gap in r²SCAN+rVV10 is usually too narrow, so it needn't be nearer the real one than the gap without."], "caution": "Some of these results are doubtful; see the notes after them.", "values": {"electron_mass_mₑ": 0.2, "electron_masses_by_direction_mₑ": {"in the ab plane": 1.4, "along c": 0.076}, "electron_density_of_states_mass_mₑ": 0.5, "effective_density_of_conduction_states_at_300_K_per_cm3": 8.7e+18, "conduction_bottom_at": "Z", "distance_to_the_next_conduction_band_eV": 0.47, "hole_mass_mₑ": 0.26, "hole_masses_by_direction_mₑ": {"in the ab plane": 0.37, "along c": 0.16}, "hole_density_of_states_mass_mₑ": 0.26, "effective_density_of_valence_states_at_300_K_per_cm3": 3.4e+18, "valence_top_at": "Z", "distance_to_the_next_valence_band_eV": 0.85}, "structure": {"cell": {"a": 7.981, "c": 6.326}, "sites": [["Rb", "2c", 0, 0.5, 0.5], ["Pb", "2a", 0, 0, 0], ["I", "2b", 0, 0, 0.5], ["Br", "4g", 0.1664, 0.6664, 0]], "relaxed_in": "r²SCAN+rVV10", "starting_structure": "a calculated one, made by putting other elements into a structure from the Materials Project or the Crystallography Open Database and relaxing it with the learned potential PET-OMat"}, "ground_state": {"method": "r²SCAN+rVV10", "program": "dft", "energy_above_hull_meV_per_atom": 41, "magnetic_order": "none"}, "notes_on_the_results": {"on_the_method": {"known_error": "Spin–orbit coupling takes much of this crystal's gap, so these masses can be far off, which our tests don't cover."}}, "run_times": {"this_property": ["r²SCAN+rVV10 single point with band energies (10 atoms, 24 k-points, bands at 24 k-points): 14 s on 4 vCPUs (Intel Xeon).", "r²SCAN+rVV10 single point with band energies, 5 runs (10 atoms, 24 k-points): from 6 s (bands at 116 k-points) to 21 s (bands at 320 k-points) on 16 vCPUs, summing to 66 s.", "BoltzTraP2, band interpolation and Boltzmann transport (10 atoms, 3 bands, 430 irreducible k-points): 9 s on 4 vCPUs (AMD EPYC).", "Together these used 19 vCPU-minutes."]}}